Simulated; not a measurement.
{"formula": "Tl3Ca2NpSe6", "space_group": "C2/m", "property": "magnetic ordering temperature, exchange couplings and magnons", "method": {"name": "r²SCAN+rVV10 fit to collinear orders' energies, with a classical Monte Carlo", "program": "The DFT code and UppASD 6.0.2", "known_error": "Our tests had too few crystals with such spins to give its error."}, "notes": ["The couplings are from the energies of collinear orders, with the relaxed crystal held. 10 runs were made, in cells of up to 24 atoms. The k-meshes have 30 to 32 points.", "The Curie–Weiss temperature is much rougher than an ordering temperature, and can have the wrong sign where couplings compete.", "With the same couplings, quantum spins S would have mean-field and Curie–Weiss temperatures (S + 1)/S times as large as these classical ones.", "The remaining notes are on the crystal's structure and ground state.", "A partly filled 5f shell has several states in r²SCAN, and a calculation can end in one that is up to 0.1 eV per atom above the lowest, with another gap and another ranking of the magnetic orders.", "The ground state's moments on neptunium are the spins alone, without the orbital moments that spin–orbit coupling brings. The real moments on neptunium, and their order, may be quite different, or they may vanish.", "r²SCAN puts the filled 5f levels of neptunium too high and the empty ones too low, so the real gap may be much wider than r²SCAN's.", "The ground state's band edges weren't searched for again with spin–orbit coupling, so its gap with that may be too wide. The ground state's two gaps alone don't show whether spin–orbit coupling has inverted the bands.", "r²SCAN+rVV10 can choose the wrong magnetic order, or give one to a crystal that really has none."], "caution": "Some of these results are doubtful; see the notes after them.", "structure": {"cell": {"a": 7.257, "b": 12.489, "c": 7.97, "beta": 107.5}, "sites": [["Tl", "2a", 0, 0, 0], ["Tl", "4g", 0, 0.3285, 0], ["Ca", "4h", 0, 0.165, 0.5], ["Np", "2d", 0, 0.5, 0.5], ["Se", "4i", 0.2596, 0, 0.7173], ["Se", "8j", 0.225, 0.344, 0.7073]], "relaxed_in": "r²SCAN+rVV10", "starting_structure": "a calculated one from the Alexandria database"}, "values": {"neel_temperature_K": null}, "ground_state": {"method": "r²SCAN+rVV10", "program": "dft", "energy_above_hull_meV_per_atom": 47, "magnetic_order": "antiferromagnetic"}, "notes_on_the_results": {"notes": ["The fit is too poor for any of the figures below to be given as a value. Such a misfit comes from couplings of more than two spins, from orbitals that are filled differently in different orders, or from longer couplings than could be fitted.", "They are fitted to E = −Σ J e·e over pairs of unit vectors, so a positive J favours parallel spins. There are 4 couplings, out to 9.0 Å, which take in those of longer bonds. Of the couplings, 2 are too small to tell from none, and taken as none. The fit misses the energies by 2.1 meV per spin, where those energies span 15 meV per spin. The spins are Np 2.0 μB, as their shares of the net moment when all are parallel. Spin–orbit coupling is left out, and the functional describes the f moments of Np badly, so what follows may be far from the truth.", "The chief couplings in meV, each with the first atom's number of such neighbours and how their spins lie: Np–Np −2.85 (2 at 7.97 Å, opposed), −3.50 (2 at 9.02 Å, opposed).", "All of one atom's couplings add up to: Np +12.7 meV. In such a sum each counts as positive where it favours this order. In the model, parallel spins lie 13 meV per spin above this order, with the structure held.", "In the model this order is stable against every small turn, so no spiral, canting or other order lies lower.", "In a classical Monte Carlo (UppASD) it orders at 20 K, against 49 K in mean field. In one direction its order has next to no stiffness, since its layers or chains are hardly coupled or since couplings cancel, and a lone layer or chain of such spins never quite orders. So the Monte Carlo's figure is only an estimate: the temperature at which the order spreads across the finite sample that was simulated, or across one of its layers. Whether and where the real crystal orders would depend on its anisotropy and on quantum fluctuations, which are left out. The Curie–Weiss temperature is −49 K for these classical spins.", "Magnons, by UppASD's linear spin-wave theory without anisotropy: their band is 13 meV wide, and long waves travel at 15 km/s in the fastest direction. The long waves' speed in the slowest direction couldn't be settled. But the long waves depend too much on distant couplings for that to be given as a value."]}, "run_times": {"this_property": ["r²SCAN+rVV10 single point, 10 runs (24 atoms, spin-polarised): from 89 s to 5.0 min (both of those: 32 k-points) on 16 vCPUs (Intel Xeon), summing to 29 min.", "UppASD, classical Heisenberg Monte Carlo temperature scan with the model's ground state and spin waves (2 spins and 4 couplings per cell, supercells of some thousands of spins): 41 s on 16 vCPUs (AMD EPYC).", "Together these used 7.9 vCPU-hours."]}}